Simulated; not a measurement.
{"formula": "Ba2As2TeO9", "space_group": "P-1", "property": "electric field gradients and quadrupole couplings", "method": {"name": "r²SCAN", "program": "dft", "known_error": "In our tests on 74 crystals, 83 quadrupole couplings of various elements lay typically 10% from the measured ones, and within 25% four times in five, though small ones can be far off."}, "notes": ["The gradients are for atoms at rest. Vzz is the tensor's principal value of largest size. A coupling is the size of eQVzz/h, for the isotope's tabulated quadrupole moment Q (Stone, IAEA, INDC(NDS)-0833, 2021). A site's number counts its element's sites in the structure's order.", "Spin–orbit coupling is left out, which can move the gradients at and beside Te. In our tests it moved some heavy elements' by next to nothing, and Bi's in Bi₂Se₃ by over half.", "The remaining notes are on the crystal's structure and ground state.", "The gap in r²SCAN is typically 20 to 30% too narrow, by our tests."], "values": {"sites": {"Ba1": {"Vzz_1e21_V_per_m2": -7.05, "asymmetry": 0.24, "isotope": "137Ba", "quadrupole_coupling_size_MHz": 40.2, "highest_NQR_line_MHz": 20.3}, "Ba2": {"Vzz_1e21_V_per_m2": 5.93, "asymmetry": 0.53, "isotope": "137Ba", "quadrupole_coupling_size_MHz": 33.8, "highest_NQR_line_MHz": 17.7}, "As1": {"Vzz_1e21_V_per_m2": 10.5, "asymmetry": 0.19, "Vzz_axis": "towards a neighbouring O", "isotope": "75As", "quadrupole_coupling_size_MHz": 78.8, "highest_NQR_line_MHz": 39.6}, "As2": {"Vzz_1e21_V_per_m2": -9.55, "asymmetry": 0.79, "Vzz_axis": "at 28° to its shortest bond (to O)", "isotope": "75As", "quadrupole_coupling_size_MHz": 71.8, "highest_NQR_line_MHz": 39.5}, "Te": {"Vzz_1e21_V_per_m2": -50.7, "asymmetry": 0.09}, "O1": {"Vzz_1e21_V_per_m2": 12.9, "asymmetry": 0.13, "isotope": "17O", "quadrupole_coupling_size_MHz": 7.99, "highest_NQR_line_MHz": 2.39}, "O2": {"Vzz_1e21_V_per_m2": 12.7, "asymmetry": 0.05, "isotope": "17O", "quadrupole_coupling_size_MHz": 7.88, "highest_NQR_line_MHz": 2.36}, "O3": {"Vzz_1e21_V_per_m2": 12.9, "asymmetry": 0.06, "isotope": "17O", "quadrupole_coupling_size_MHz": 8.01, "highest_NQR_line_MHz": 2.4}, "O4": {"Vzz_1e21_V_per_m2": 12.2, "asymmetry": 0.03, "isotope": "17O", "quadrupole_coupling_size_MHz": 7.58, "highest_NQR_line_MHz": 2.27}, "O5": {"Vzz_1e21_V_per_m2": 12.0, "asymmetry": 0.52, "isotope": "17O", "quadrupole_coupling_size_MHz": 7.42, "highest_NQR_line_MHz": 2.12}, "O6": {"Vzz_1e21_V_per_m2": 12.8, "asymmetry": 0.11, "isotope": "17O", "quadrupole_coupling_size_MHz": 7.95, "highest_NQR_line_MHz": 2.38}, "O7": {"Vzz_1e21_V_per_m2": 11.6, "asymmetry": 0.6, "isotope": "17O", "quadrupole_coupling_size_MHz": 7.16, "highest_NQR_line_MHz": 2.02}, "O8": {"Vzz_1e21_V_per_m2": 12.9, "asymmetry": 0.39, "isotope": "17O", "quadrupole_coupling_size_MHz": 7.96, "highest_NQR_line_MHz": 2.32}, "O9": {"Vzz_1e21_V_per_m2": 11.3, "asymmetry": 0.72, "isotope": "17O", "quadrupole_coupling_size_MHz": 7.0, "highest_NQR_line_MHz": 1.94}}}, "structure": {"cell": {"a": 7.175, "b": 7.499, "c": 9.146, "alpha": 77.16, "beta": 80.8, "gamma": 76.57}, "sites": [["Ba", "2i", 0.1126, 0.3818, 0.2388], ["Ba", "2i", 0.3691, 0.8032, 0.4171], ["As", "2i", 0.1393, 0.1203, 0.6448], ["As", "2i", 0.3736, 0.5158, 0.8154], ["Te", "2i", 0.357, 0.8912, 0.9547], ["O", "2i", 0.0499, 0.7028, 0.3456], ["O", "2i", 0.0728, 0.9142, 0.6722], ["O", "2i", 0.1817, 0.5233, 0.9424], ["O", "2i", 0.288, 0.1535, 0.4826], ["O", "2i", 0.2938, 0.1111, 0.779], ["O", "2i", 0.3319, 0.5139, 0.6416], ["O", "2i", 0.3809, 0.074, 0.0937], ["O", "2i", 0.4361, 0.6647, 0.1415], ["O", "2i", 0.4723, 0.7099, 0.8057]], "relaxed_in": "r²SCAN", "starting_structure": "a guess, made by putting other elements into another crystal's structure, and relaxing or resizing it with learned potentials"}, "ground_state": {"method": "r²SCAN", "program": "dft", "energy_above_hull_meV_per_atom": 0, "magnetic_order": "none"}, "notes_on_the_results": {"notes": ["By Löwdin's projections, As1's p orbital along the axis of Vzz holds 0.68 electrons, and the two across it 0.67 each on average; As2's p orbital along the axis of Vzz holds 0.67 electrons, and the two across it 0.67 each on average. These counts move charge from anions to cations, so they compare only between sites with like neighbours, and to about 0.03 electron. In our tests an imbalance of under 0.2 electron followed the gradient poorly."]}, "run_times": {"this_property": ["r²SCAN single point with electric field gradients (28 atoms, 96 k-points): 20 s on 16 vCPUs (AMD EPYC).", "r²SCAN single point (28 atoms, 96 k-points): 29 s on 16 vCPUs (AMD EPYC).", "Together these used 13 vCPU-minutes."]}}